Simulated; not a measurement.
{"formula": "Ba3GeO5", "space_group": "P4/ncc", "property": "lattice thermal conductivity", "of": {"temperature_K": 300}, "method": {"name": "the phonons' Boltzmann equation with three-phonon, four-phonon and isotope scattering, and wave-like tunnelling between branches, on forces from r²SCAN", "program": "The DFT code, phono3py 4.13 and FourPhonon 1.3, with our own scripts for the force constants", "known_error": "In our test of r²SCAN near 300 K on 7 crystals with such strongly damped phonons, it was typically a factor of 1.4 from the measured value, and mostly too low."}, "notes": ["The crystal is taken as perfectly ordered, and any mixing of its elements on one kind of site, as in a solid solution, would usually lower the conductivity, and greatly if their masses differ widely.", "The conductivity is a mean over directions, for the perfect lattice as it is at 0 K, whether or not that survives to this temperature.", "The force constants were fitted to the forces in 40 randomly displaced supercells, with Born charges found by perturbation theory with r²SCAN.", "The strongest bonds set the cubic forces' share, which says little of a loosely held atom.", "The carriers' medians are weighted by the heat that each mode carries, and that of the free path needn't be the product of the other two. These medians follow whichever modes still carry the heat, so more scattering can raise them.", "Branches are counted from the lowest at each wavevector.", "The phonons' mesh has 147 wavevectors, and a listed mode's share of the heat is that of all its equivalent wavevectors together. The modes nearest Γ also stand for the longer waves that the mesh misses, so their shares, and those of the lowest frequencies, depend on the mesh. The four-phonon rates are sampled at random, so the lifetime and share of a mode that is scattered mostly that way can be far off.", "Tunnelling between branches is in the conductivity, and is left out of the shares of the heat and of the medians.", "The grains' walls are taken to scatter every phonon.", "An element's sites are numbered in the order in which the structure lists them.", "Wavevectors q are in the reciprocal axes of the conventional cell.", "The remaining notes are on the crystal's structure and ground state.", "The gap in r²SCAN is typically 20 to 30% too narrow, by our tests."], "caution": "Some of these results are doubtful; see the notes after them.", "structure": {"origin_choice": 2, "cell": {"a": 7.339, "c": 11.675}, "sites": [["Ba", "4c", 0.25, 0.25, -0.0009], ["Ba", "8f", 0.066, 0.934, 0.25], ["Ge", "4b", 0.75, 0.25, 0], ["O", "4c", 0.25, 0.25, 0.2752], ["O", "16g", 0.0985, 0.6356, 0.4074]], "relaxed_in": "r²SCAN", "starting_structure": "a calculated one from the Materials Project"}, "values": {"conductivity_W_per_m_K": 1.3, "conductivity_by_axis_W_per_m_K": {"a": 1.3, "b": 1.3, "c": 1.4}, "isotopically_pure_conductivity_W_per_m_K": 1.3, "conductivity_in_100_nm_grains_W_per_m_K": 1.2, "frequency_below_which_heat_is_carried_in_100_nm_grains_cm-1": {"50%": 50, "90%": 317}, "percent_of_heat_by_the_lowest_three_branches_in_100_nm_grains": 48, "lattice_thermal_diffusivity_mm2_per_s": 0.66, "isochoric_heat_capacity_MJ_per_m3_K": 2.01, "heat_carriers": {"median_free_path_nm": 7.0, "median_speed_km_per_s": 2.1, "median_lifetime_ps": 3.2, "percent_of_heat_capacity_that_carries_half_the_heat": 1.2}, "frequency_below_which_heat_is_carried_cm-1": {"50%": 44, "90%": 303}, "percent_of_heat_by_frequency_cm-1": {"0 to 50": 56, "50 to 100": 15, "100 to 150": 6, "150 to 200": 3, "200 to 250": 4, "250 to 300": 6, "300 to 350": 5, "350 to 400": 4, "over 400": 2}, "percent_of_heat_by_branch": {"1": 24, "2": 19, "3": 12, "4": 3, "5": 2, "6": 1, "7 to 108": 40}, "modes_that_carry_the_most_heat": [{"branch": 1, "at": "q = (1/7, 0, 1/3)", "equivalent_wavevectors": 8, "frequency_cm-1": 25, "speed_km_per_s": 2.2, "lifetime_ps": 13, "percent_of_heat": 4.8}, {"branch": 1, "at": "q = (1/7, 0, 0)", "equivalent_wavevectors": 4, "frequency_cm-1": 15, "speed_km_per_s": 2.3, "lifetime_ps": 28, "percent_of_heat": 4.5}, {"branch": 2, "at": "q = (1/7, 0, 0)", "equivalent_wavevectors": 4, "frequency_cm-1": 19, "speed_km_per_s": 2.8, "lifetime_ps": 18, "percent_of_heat": 4.3}, {"branch": 3, "at": "q = (0, 0, 1/3)", "equivalent_wavevectors": 2, "frequency_cm-1": 41, "speed_km_per_s": 3.8, "lifetime_ps": 10.0, "percent_of_heat": 3.8}, {"branch": 2, "at": "q = (1/7, 0, 1/3)", "equivalent_wavevectors": 8, "frequency_cm-1": 30, "speed_km_per_s": 2.4, "lifetime_ps": 8.3, "percent_of_heat": 3.7}, {"branch": 3, "at": "q = (1/7, 0, 0)", "equivalent_wavevectors": 4, "frequency_cm-1": 26, "speed_km_per_s": 3.7, "lifetime_ps": 8.4, "percent_of_heat": 3.6}, {"branch": 1, "at": "q = (1/7, 1/7, 1/3)", "equivalent_wavevectors": 8, "frequency_cm-1": 27, "speed_km_per_s": 1.8, "lifetime_ps": 11, "percent_of_heat": 2.5}, {"branch": 2, "at": "q = (1/7, 1/7, 0)", "equivalent_wavevectors": 4, "frequency_cm-1": 26, "speed_km_per_s": 2.8, "lifetime_ps": 10, "percent_of_heat": 2.2}], "heat_capacity_weighted_anharmonic_linewidth_percent_of_frequency": 4.8, "cubic_forces_at_classical_thermal_displacements_percent_of_harmonic": 17, "four_phonon_percent_of_heat_carrying_phonons_scattering": 19, "tunnelling_percent_of_conductivity": 35}, "ground_state": {"method": "r²SCAN", "program": "dft", "energy_above_hull_meV_per_atom": 0, "magnetic_order": "none"}, "notes_on_the_results": {"notes": ["The conductivity would be 18% higher without four-phonon scattering, and unchanged in the relaxation-time approximation.", "Our own correction for the longest sound waves, which phono3py's mesh samples poorly, gives 10% of the conductivity.", "Tunnelling isn't calculated again for the mean values without four-phonon scattering, with one isotope of each element and in grains, but is held at 0.46 W/(m K).", "By the fitted force constants, the lowest optical mode at Γ is 52 cm⁻¹, with 90% of its kinetic energy on Ba (55% on Ba1 and 35% on Ba2); and the lowest mode of the waves that double the cell, at Z, is 38 cm⁻¹, moving the atoms mostly perpendicular to c, with 76% of its kinetic energy on Ba (40% on Ba2 and 36% on Ba1), 13% on O (12% on O2) and 11% on Ge. Under 40 cm⁻¹ the fit can be off by tens of cm⁻¹, and can hide a weak instability.", "At 300 K its phonons are strongly damped. Heat then also shifts their frequencies, which is left out, and can change the value by a third or more.", "A separate calculation of its harmonic spectrum, by frozen waves, found no imaginary mode at its own wavevectors."]}, "run_times": {"this_property": ["Drawing of randomly displaced supercells: 3 s on 4 vCPUs (AMD EPYC).", "r²SCAN single point, 44 runs: from 12 s (108 atoms, 2 k-points) to 1.9 min (180 atoms, 6 k-points) on 16 vCPUs (AMD EPYC), summing to 21 min.", "r²SCAN DFPT permittivity and Born charges with their ground state (36 atoms, 18 k-points, further k-points of its own for the field's response): 46 s on 16 vCPUs (AMD EPYC).", "phono3py and FourPhonon, phonon Boltzmann transport with three-phonon scattering and randomly sampled four-phonon processes, after a fit of force constants to given forces (36 atoms, 147 three-phonon q-points): 3.1 min on 16 vCPUs (AMD EPYC).", "Together these used 6.6 vCPU-hours."]}}